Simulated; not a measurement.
{"formula": "TaCo2Rh", "space_group": "P4/mmm", "property": "optical response and colour of a metal", "method": {"name": "r²SCAN", "program": "dft", "known_error": "In our tests on 21 metals, its reflectance near 633 nm missed the measured one by 4 percentage points in the median, but by 19 to 28 in copper, TiN and AuAl₂, and in an earlier test by 38 in VN."}, "notes": ["The spectrum is that of independent particles, without local fields or spin–orbit coupling. The free electrons' damping isn't calculated, but taken as 0.1 eV. The transitions between bands are smeared by 0.1 eV, and their lifetimes, which would smooth peaks and dips, are left out.", "A reflectance is a flat surface's at normal incidence, and the colour is that of its mirror reflection in daylight. They and ε are means over polarisations. The film is free-standing and has that mean ε, and the sunlight is AM1.5G. The sphere is far smaller than the wavelength, and a value for a range is a mean over photon energy.", "These are the figures of the magnetic order that is given, and can change much with that order. The plasma energy and colour can be far off if the moments are false.", "The lowest plasmon is taken as the first energy at which ε₁ rises through zero with an ε₂ under 2, or under 5 if that zero is sharp. The strongest peak of energy loss can lie far higher. Over 8 eV ε₁ often grazes zero, so the plasmon can be many eV wide, and another zero could have counted. Its energy hasn't been tested against measurement.", "The remaining notes are on the crystal's structure and ground state.", "r²SCAN puts the magnetic metals Cr, Fe and Co too low in energy beside many of their compounds, so one that has been made can seem unstable, most of all where that element is among its competing phases.", "r²SCAN can give a metal moments that are too large, or that the real one lacks, and can choose the wrong order."], "structure": {"cell": {"a": 3.701, "c": 3.782}, "sites": [["Ta", "1a", 0, 0, 0], ["Co", "2e", 0, 0.5, 0.5], ["Rh", "1c", 0.5, 0.5, 0]], "relaxed_in": "r²SCAN", "starting_structure": "a calculated one from the Alexandria database"}, "values": {"unscreened_plasma_energy_of_free_electrons_eV": 4.1, "least_unscreened_plasma_energy_over_polarisations_eV": 3.82, "polarisation_of_plasmon_and_onset": "none, as they are those of the mean ε", "lowest_plasmon_eV": 16.0, "interband_onset_eV": null, "reflectance_percent": {"450 nm": 64, "550 nm": 62, "633 nm": 62, "650 nm": 61}, "permittivity_at_633_nm": {"ε1": 24, "ε2": 44}, "interband_ε2": {"0.5 eV": 25, "0.75 eV": 18, "1 eV": 14, "1.25 eV": 20, "1.5 eV": 29, "2 eV": 45, "3 eV": 29, "5 eV": 11}, "colour_CIELAB": {"L*": 83, "a*": 1, "b*": -2, "C*": 2}, "sunlight_absorbed_by_an_opaque_piece_percent": 41, "daylight_through_a_10_nm_film_percent": 9, "width_of_hyperbolic_range_eV": 0.0, "absorption_of_a_small_sphere_in_water_um2_per_um3": {"400 to 700 nm": 6.4, "700 to 1350 nm": 2.3}, "mean_interband_ε2_from_800_to_2500_nm": 20}, "ground_state": {"method": "r²SCAN", "program": "dft", "energy_above_hull_meV_per_atom": 27, "magnetic_order": "ferromagnetic"}, "notes_on_the_results": {"notes": ["The free electrons' plasma energy is 4.10 eV (4.2 across c and 3.8 along c). The mean ε₁ first rises through zero at 0.76 eV, but with an ε₂ of 21 that is too damped to count as a plasmon. The lowest zero that is sharp, or has little loss, is the plasmon at 16.00 eV.", "Up to 8 eV, the mean ε₂ of the transitions between bands has a local peak of 45 at 2.0 eV. It is already over 1 at 0.3 eV, the lowest energy that is looked at, so no onset is given. A clear window, in which it stays under 1 just above the plasmon, is looked for only where the plasmon lies under 5 eV.", "At 633 nm, depending on the polarisation, it reflects 60% across c and 64% along c, a contrast of 4 points.", "Between 0.5 and 5 eV, a small sphere of it in water absorbs with its most prominent peak at 0.84 eV, where its cross-section for each volume is 4.0 μm² per μm³ and ε is 1.9 + 17i for the polarisation that absorbs most. By 5 eV that cross-section has risen further, to 44. The sphere's plasmon needs ε₁ near −3.5 and a small ε₂.", "From 2.11 eV to 2.28 eV, ε₁ is negative for one polarisation and positive for another, and that is the widest of several such stretches. But to count as hyperbolic it has to be larger in size than ε₂ in both, and no such range is 0.05 eV wide. Within that stretch it comes nearest at 2.16 eV, where ε is 19 + 41i across c and −3.0 + 41i along c."]}, "run_times": {"this_property": ["r²SCAN single point with independent-particle optics (4 atoms, 3,888 k-points, 972-point k-mesh for the optics, 71 bands, k·p interpolation between the k-points, spin-polarised): 2.4 min on 4 vCPUs (Intel Xeon)."]}}